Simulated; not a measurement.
{"formula": "La11Mn3C18", "space_group": "R-3", "property": "surface energy and band edges", "of": {"face": "(0 0 0 1)", "termination": "La, with La9Mn3C18 at 0.82 Å beneath it as cut"}, "method": {"name": "r²SCAN on a slab, with HSE06 for the band edges that are marked so", "program": "dft", "known_error": "In our tests on ten faces, ionisation energies were on average 0.4 eV off in HSE06 and 0.8 in r²SCAN, and up to 1.1 and 1.7 too low (MgO), and seven faces' affinities 0.3 and 0.4 eV off on average, and up to 0.9 and 1.2; the surface energy is untested."}, "notes": ["The slab has no spin, so any moment that Mn would take up at the face is left out.", "The band edges given are the crystal's own.", "The surface stress is rough: in our test on one face of a metal, it went from 0.8 to 1.9 N/m with the mesh and the thickness.", "The cut breaks 20.9 La–C (2.73 to 2.91 Å) bonds per nm², besides 8.5 La–La (3.62 to 3.71 Å) and 6.0 La–Mn (3.53 to 3.54 Å) contacts, for the two new faces together.", "The slab is bare and stoichiometric. A learned potential (PET-OMat) chose its cut and starting positions, from which r²SCAN relaxed it, with its middle held. A reconstruction may have been missed.", "The remaining notes are on the crystal's structure and ground state.", "In an intermetallic compound, boride, carbide or silicide of a transition metal, the gap in r²SCAN can be too wide as well as too narrow."], "caution": "Some of these results are doubtful; see the notes after them.", "structure": {"cell": {"a": 15.227, "c": 15.966}, "sites": [["La", "6c", 0, 0, 0.1348], ["La", "6c", 0, 0, 0.3615], ["La", "18f", 0.0843, 0.2417, 0.419], ["La", "18f", 0.0889, 0.5151, 0.7474], ["La", "18f", 0.0899, 0.2421, 0.7512], ["Mn", "18f", 0.0039, 0.3285, 0.2498], ["C", "18f", 0.0434, 0.2477, 0.5849], ["C", "18f", 0.0471, 0.2387, 0.2492], ["C", "18f", 0.0486, 0.2532, 0.9164], ["C", "18f", 0.0661, 0.1611, 0.2489], ["C", "18f", 0.0823, 0.1873, 0.9163], ["C", "18f", 0.0841, 0.1877, 0.5849]], "relaxed_in": "r²SCAN", "starting_structure": "a measured one from the Crystallography Open Database", "slab": {"atoms": 192, "thickness_A": 16.0, "surface_cell": {"a": 15.23, "b": 15.23, "gamma": 60.0}}}, "values": {"surface_energy_J_per_m2": 1.1, "ionisation_energy_eV": 3.14, "electron_affinity_eV": 2.65, "ionisation_energy_hse06_eV": 3.32, "electron_affinity_hse06_eV": 2.55, "work_function_eV": 2.81, "gap_at_face_eV": 0.0, "tensile_surface_stress_averaged_over_directions_N_per_m": 1.7, "outer_atoms_move_out_from_slab_middle_A": {"La": -0.93}}, "ground_state": {"method": "r²SCAN", "program": "dft", "energy_above_hull_meV_per_atom": 0, "magnetic_order": "none"}, "notes_on_the_results": {"notes": ["The face has states of its own at the Fermi level. Moments or a larger reconstruction could open a gap and lower the energy.", "HSE06 was run on a mesh that is coarse for a slab with no gap, so its band edges are less sure.", "Another cut of this face gives 1.1 J/m²."]}, "run_times": {"this_property": ["The learned potential PET-OMat, first guess at the structure, which DFT may not use (64 atoms): 9 s on 4 vCPUs (AMD EPYC).", "The learned potential PET-OMat, screening and relaxations of candidate slabs, 4 runs: from 4.6 min (at most 128 atoms, 1 face) to 26 min (at most 200 atoms, 7 faces) on 16 vCPUs, summing to 51 min.", "r²SCAN relaxation in a fixed cell, 12 runs (cell with vacuum): from 2.6 min (128 atoms, 4 k-points, 8 steps) to 18 min (192 atoms, 12 k-points, 6 steps) on 16 vCPUs (Intel Xeon), summing to 88 min.", "r²SCAN single point, 16 runs: from 65 s (64 atoms, 30 k-points) to 15 min (192 atoms, 24 k-points, cell with vacuum) on 16 vCPUs (Intel Xeon), summing to 72 min.", "HSE06 single point with band energies (64 atoms, 2×2×2 k-mesh, bands at 2 k-points): 56 s on 32 vCPUs (AMD EPYC).", "r²SCAN single point with band energies, 4 runs: from 39 s (64 atoms, 3×3×3 k-mesh, bands at 1 k-point) to 24 min (192 atoms, 24 k-points, bands at 14 k-points, cell with vacuum) on 16 vCPUs (Intel Xeon), summing to 47 min.", "HSE06 single point, 4 runs (128 atoms, 4 k-points, cell with vacuum): 8.3 to 19 min each on 16 vCPUs (Intel Xeon), summing to 53 min.", "Together these used 83 vCPU-hours.", "These runs were for 5 cuts of its faces together."]}}